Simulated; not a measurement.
{"formula": "Cs2W3O9(TeO3)", "space_group": "P6_3", "property": "relaxed structure and ground state", "method": {"name": "rev-vdW-DF2", "program": "VASP 6.6.1", "in_general": "The crystal is relaxed with density functional theory in VASP, a plane-wave PAW code, using rev-vdW-DF2, a nonlocal van der Waals functional, with spin. DFT starts from a learned potential's guess (PET-MAD or PET-OMat) where that lies near the starting structure, and from the starting structure too where the guess goes far. A few collinear magnetic orders are tried wherever a moment survives, and the relaxation keeps the starting symmetry unless such an order lowers it. All this is at 0 K, for perfectly ordered crystals, without zero-point energy, spin–orbit coupling or a Hubbard U. VASP gives the energies, forces and stresses, and our own optimiser moves the atoms and the cell, with the stress corrected for the finite cutoff."}, "values": {"volume_Å3_per_atom": 16.17, "density_g_per_cm3": 6.49, "formation_energy_eV_per_atom": -2.163, "band_gap_eV": 2.78, "least_direct_gap_eV": 2.81, "magnetic_order": "none"}, "structure": {"cell": {"a": 7.372, "c": 12.366}, "sites": [["Cs", "2b", "1/3", "2/3", 0], ["Cs", "2b", "1/3", "2/3", 0.3568], ["W", "6c", 0.1486, 0.338, 0.6637], ["Te", "2a", 0, 0, 0.4239], ["O", "6c", 0.0901, 0.5483, 0.6276], ["O", "6c", 0.1219, 0.2479, 0.1732], ["O", "6c", 0.1265, 0.8635, 0.4984], ["O", "6c", 0.1944, 0.3846, 0.8038]], "relaxed_in": "rev-vdW-DF2", "starting_structure": "a measured one from the Crystallography Open Database", "before_relaxation": {"space_group": "P6_3", "cell": {"a": 7.328, "c": 12.408}, "sites": [["Cs", "2b", "1/3", "2/3", 0], ["Cs", "2b", "1/3", "2/3", 0.3569], ["W", "6c", 0.1459, 0.3387, 0.6635], ["Te", "2a", 0, 0, 0.4269], ["O", "6c", 0.0883, 0.5483, 0.6253], ["O", "6c", 0.1226, 0.2493, 0.1731], ["O", "6c", 0.1284, 0.8664, 0.4988], ["O", "6c", 0.1942, 0.39, 0.8012]]}}, "measured": ["Measured at an unlisted temperature: a = 7.328 Å and c = 12.408 Å (Zhao et al., Crystal Growth & Design, 2015; COD 4513481). The relaxed volume is 0.9% larger. In the measured cell, the relaxed fractional coordinates put every atom within 0.05 Å of its measured place."], "notes_on_the_results": {"notes": ["Relaxed Cs₂W₃O₉(TeO₃): space group P6_3, 36 atoms in the primitive cell, 16.17 Å³ per atom, 6.49 g/cm³", "Neighbours: Cs1 has 15 O at 3.02 to 3.75 Å. Cs2 has 15 O (3 at 3.12 and 12 at 3.51 to 3.77 Å) [3 more O at 3.92 Å]. W has 6 O at 1.77 to 2.11 Å [WO₆ octahedron, uneven bonds, angles 81 to 100°]. Te has 3 O at 1.92 Å [TeO₃ trigonal pyramid]. O1 has 2 W at 1.86 and 2.02 Å (140° apart) and 1 Cs at 3.13 Å. O2 has 2 W at 1.85 and 2.03 Å (149° apart) and 2 Cs at 3.43 and 3.51 Å. O3 has 1 Te at 1.92 Å, 1 W at 2.11 Å (Te–O–W 132°) and 3 Cs (1 at 3.12, 1 at 3.68 and 1 at 3.75 Å). O4 has 1 W at 1.77 Å and 3 Cs (1 at 3.02, 1 at 3.74 and 1 at 3.77 Å). The shortest W–W distance is 3.64 Å.", "Formation energy: −2.163 eV per atom, from bcc Cs (space group Im-3m), bcc W (space group Im-3m), trigonal Te (space group P3_121) and O₂ molecules.", "Magnetism: no moments survive from a start with parallel spins.", "Band gap (rev-vdW-DF2): 2.78 eV, indirect, from K to Γ. The least direct gap is 2.81 eV, at K."]}, "run_times": {"this_calculation": ["The learned potential PET-MAD, first guess at the structure, which DFT may not use (36 atoms): 14 s on 4 vCPUs (Intel Xeon).", "VASP, rev-vdW-DF2 single point, 2 runs (36 atoms): 3.2 min (18 k-points, spin-polarised, light settings) and 3.7 min (48 k-points) on 32 vCPUs.", "The learned potential PET-OMat, finite-difference Hessian to precondition DFT's relaxation (36 atoms): 12 s on 4 vCPUs (Intel Xeon).", "VASP, rev-vdW-DF2 relaxation (36 atoms, 18 k-points, 5 steps): 11 min on 32 vCPUs (AMD EPYC).", "VASP, rev-vdW-DF2 single point with band energies (36 atoms, 18 k-points, bands at 33 k-points): 6.6 min on 32 vCPUs (AMD EPYC).", "Together these used 13 vCPU-hours."]}}